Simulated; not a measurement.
{"formula": "CuInSiS4", "space_group": "I-4", "property": "point defect", "of": {"defect": "S vacancy"}, "method": {"name": "HSE06 supercell at one k-point, with the atoms held where r²SCAN left them after a search in PBEsol, and corrected for its size", "program": "VASP 6.6.1, with our DFT code for the band gap and the permittivities, and pydefect 0.10.1 for the correction", "known_error": "Seven anion vacancies' levels were 0.5 eV from measured ones on average."}, "notes": ["Charges from +2 to −2 were calculated, in a supercell of 56 atoms whose images lie 11.2 Å apart. There, at one mean-value k-point, away from Γ, VASP relaxed 14 defect structures with PBEsol, and then, with r²SCAN, the best at each charge that the defect held. A relaxation stops, often at its first step in the second functional, once it is predicted to gain under 4 meV more in the first or 8 meV in the second, and that gain is counted. One that runs out of steps may have up to 50 meV left. The size correction (after Kumagai and Oba) uses a static permittivity of 8.7 to 9.6 by axis.", "Only the nearest neighbours are listed, so longer bonds may be left out.", "The remaining notes are on the crystal's structure and ground state.", "r²SCAN puts Cu's and Ag's filled d levels too high, so such a compound's gap is typically 0.6 to 1.1 eV too narrow, and can close."], "caution": "Some of these results are doubtful; see the notes after them.", "values": {"host_band_gap_eV": 2.72, "stable_charges": [2, 0, -1], "transition_levels": [{"charges": "+2/0", "above_valence_band_eV": 0.58, "below_conduction_band_eV": 2.14}, {"charges": "0/-1", "above_valence_band_eV": 2.59, "below_conduction_band_eV": 0.13}]}, "structure": {"cell": {"a": 5.597, "c": 9.74}, "sites": [["Cu", "2a", 0, 0, 0], ["In", "2b", 0, 0, 0.5], ["Si", "2c", 0, 0.5, 0.25], ["S", "8g", 0.2167, 0.2547, 0.1375]], "relaxed_in": "r²SCAN", "starting_structure": "a calculated one, made by putting other elements into a structure from the Materials Project or the Crystallography Open Database and relaxing it with the learned potential PET-OMat"}, "ground_state": {"method": "r²SCAN", "program": "our DFT code", "energy_above_hull_meV_per_atom": 0, "magnetic_order": "none"}, "notes_on_the_results": {"notes": ["VASP then ran HSE06 on five of the defect's structures and on the perfect cell, with the atoms held. Those are the states that were stable in r²SCAN or might become so, and the hybrid hasn't tested any other charge. The valence-band top is the perfect cell's highest level, moved by r²SCAN's step from its k-point to the true top, and the gap of 2.7 eV is HSE06's by our DFT code.", "As the Fermi level rises through the gap, the defect's charge goes from +2 to 0, then −1. (+2/0) lies 0.58 eV above the valence-band top and 2.14 eV below the conduction-band bottom. It takes more than one electron at once (negative U), and there the charge +1 lies 0.85 eV higher. (0/−1) lies 2.59 eV above the valence-band top and 0.13 eV below the conduction-band bottom.", "Counting from the valence-band top, the study from r²SCAN's energies, in the same gap, has (+2/0) at 0.58 eV; (0/−1) at 2.48 eV.", "At a charge of +2, one In atom nearby moves 1.1 Å away from the site, and then has 4 S at 2.41 to 2.87 Å. At a charge of 0, its nearest Si (at first 2.13 Å away) moves about 0.1 Å inwards, its nearest Cu (at first 2.30 Å away) moves about 0.65 Å outwards, and its nearest In (at first 2.49 Å away) moves about 0.55 Å inwards. At a charge of −1, with one unpaired electron and 56% of the atoms' spin on one In and one Si, its nearest Si (at first 2.13 Å away) moves about 0.2 Å inwards, its nearest Cu (at first 2.30 Å away) moves about 0.55 Å outwards, and its nearest In (at first 2.49 Å away) moves about 0.7 Å inwards.", "HSE06 often makes so wide a gap too narrow, by a few tenths of an eV or, in the widest, by over 2 eV, so levels may lie further from one edge or both than is given, and one just inside the true gap may be missed."]}, "run_times": {"this_property": ["Our DFT code, r²SCAN single point (7 atoms, 4×4×4 k-mesh): 5 s on 4 vCPUs (Intel Xeon 6975P-C).", "Our DFT code, HSE06 single point with band energies (7 atoms, 4×4×4 k-mesh, bands at 1 k-point): 21 s on 16 vCPUs (AMD EPYC).", "Our DFT code, r²SCAN single point with band energies (7 atoms, 128 k-points, bands at 4 k-points): 6 s on 4 vCPUs (Intel Xeon 6975P-C).", "Our DFT code, r²SCAN DFPT Γ-point phonons, permittivity and Born charges with their ground state (7 atoms, 5×5×5 k-mesh, further k-points of its own for the field's response): 25 s on 16 vCPUs (AMD EPYC).", "pydefect, finite-size charge corrections, 18 runs: 1 to 3 s each on 4 vCPUs (Intel Xeon), summing to 34 s.", "Its runs, timed or not, include those on the perfect crystal, and the semilocal search for the defect's structures."]}}